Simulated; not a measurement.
{"formula": "La3AuIn3Ge2", "space_group": "P-62m", "property": "orbital make-up of the electronic states", "method": {"name": "r²SCAN, with Löwdin's projections of the states", "program": "our DFT code", "known_error": "In our tests on 61 crystals, our DFT code and VASP agreed within 0.05 eV on a centre and 1 point on a share nine times in ten, but another choice of orbitals often changes a share by 10 to 60% of itself, and typically moves a centre by 0.1 eV, or by 0.3 for an early metal's d and 0.7 for a metal's p."}, "notes": ["Our DFT code projects the states on free atoms' orbitals, made orthogonal by Löwdin's method, and our own script averages over energy, so counts and shares are approximate.", "A shell's centre is the mean energy of the middle 80% of its filled states, over all its element's atoms, and its marks are the means around their 10% and 90% points. Its count includes its share of the bonds, so a formally empty shell has one too.", "Energies are from the Fermi level, and states are counted down to −12 eV, or −17 for La 5d, In 5s, In 5p, Ge 4s and Ge 4p. A shell may have gaps between its marks, so its centre is a mean and needn't be a level. Weight in a distant band can pull a mark far out, and the centre too.", "Densities of states are of both spins, and are converged to about 5%, except beside narrow peaks and in dips. Those at the Fermi level are averaged over about 0.1 eV, so beside a steep edge they take in its tail.", "The rest of the states lies in shells that aren't named, such as most elements' outer s, or in no orbital, as between the atoms. Most metals' empty p shells aren't projected on, so their neighbours' counts and shares take in part of that weight.", "The d shell of La is wide enough to take in part of the neighbours' states, so its weight in the filled states and at the Fermi level can be too high.", "The f shell of La is empty in the free atom, so its count is mixed in from other states, and its weight in the filled states and at the Fermi level depends much on the projection.", "These states are calculated without spin–orbit coupling, which would split Au 5d and In 5p."], "values": {"filled_shells": {"La 5d": {"electrons_per_atom": 2.2, "centre_eV": -2.36, "lower_mark_eV": -7.0, "upper_mark_eV": -0.3}, "La 4f": {"electrons_per_atom": 0.2, "centre_eV": -1.75, "lower_mark_eV": -5.1, "upper_mark_eV": -0.2}, "Au 5d": {"electrons_per_atom": 9.5, "centre_eV": -5.27, "lower_mark_eV": -6.1, "upper_mark_eV": -4.3}, "In 5s": {"electrons_per_atom": 1.2, "centre_eV": -5.77, "lower_mark_eV": -8.7, "upper_mark_eV": -1.7}, "In 5p": {"electrons_per_atom": 2.0, "centre_eV": -3.06, "lower_mark_eV": -7.7, "upper_mark_eV": -0.7}, "Ge 4s": {"electrons_per_atom": 1.4, "centre_eV": -8.46, "lower_mark_eV": -9.3, "upper_mark_eV": -4.5}, "Ge 4p": {"electrons_per_atom": 2.8, "centre_eV": -2.44, "lower_mark_eV": -5.0, "upper_mark_eV": -1.2}}, "states_at_the_fermi_level_per_eV_per_atom": 0.58, "mean_states_per_eV_per_atom_in_ranges_from_the_fermi_level": {"−1.5 to 0 eV": 0.45, "−0.3 to 0 eV": 0.53, "0 to 0.3 eV": 0.41, "0 to 1.5 eV": 0.76}, "shares_at_the_fermi_level_percent": {"La 5d": 46, "In 5p": 19, "Ge 4p": 13, "In 5s": 6, "La 4f": 6, "Au 5d": 4, "Ge 4s": 2, "the rest": 4}, "states_at_the_fermi_level_per_eV_per_atom_of_its_element": {"La 5d": 0.79, "La 4f": 0.097, "Au 5d": 0.22, "In 5s": 0.1, "In 5p": 0.33, "Ge 4s": 0.041, "Ge 4p": 0.33}}, "structure": {"cell": {"a": 7.651, "c": 4.531}, "sites": [["La", "3f", 0.4097, 0, 0], ["Au", "1a", 0, 0, 0], ["In", "3g", 0.7579, 0, 0.5], ["Ge", "2d", "1/3", "2/3", 0.5]], "relaxed_in": "r²SCAN", "starting_structure": "a calculated one from the Alexandria database"}, "ground_state": {"method": "r²SCAN", "program": "our DFT code", "energy_above_hull_meV_per_atom": 24, "magnetic_order": "none"}, "notes_on_the_results": {"notes": ["Within 1.5 eV of the Fermi level the density of states, per eV and atom and averaged over about 0.1 eV, is highest (1.42) at the upper end of that range. Within 1.5 eV of the Fermi level it is lowest (0.22) at −0.80 eV."]}, "run_times": {"this_property": ["Our DFT code, r²SCAN single point with density of states (9 atoms, 288 k-points, 1,500-point k-mesh for the density of states): 29 s on 16 vCPUs (AMD EPYC)."]}}